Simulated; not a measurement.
{"formula": "Ti5Pd4In", "space_group": "Pmmm", "property": "relaxed structure and formation energy", "method": {"name": "r²SCAN", "program": "dft", "known_error": "On alloys and other crystals with few anions or none in our tests, it missed measured formation enthalpies by 0.05 eV per atom and volumes by 1.5% on average. Its competing phases and elements may have used any of our builds. Put on one zero, their energies agreed within 0.13 meV per atom in nine of ten, but about one magnetic run in fifty ended in another state."}, "notes": ["A learned potential took the relaxation's first steps, and DFT finished it. No distortion of lower symmetry was looked for, except any that an order of spins or orbitals brings, so the crystal may be unstable against one.", "The hull is built from a list of measured and predicted phases of these elements, in the same method. Most of those were relaxed by a learned potential and then loosely by DFT, which in a few left the potential's cell as it was.", "In our tests the cohesive energies of 22 transition metals missed by 0.4 eV per atom on average, and a compound carries its elements' errors in proportion.", "The states at the Fermi level are averaged over about 0.1 eV.", "A label such as Ti1 counts that element's sites, in the structure's order.", "The formation energy is relative to ω-Ti (lower in r²SCAN than its usual form), fcc Pd (ferromagnetic in r²SCAN, unlike the real metal; the moments lower that metal by about 10 meV per Pd atom) and tetragonal In.", "Our list of phases has no other structure of this formula, so none was compared.", "r²SCAN can give a metal moments that are too large, or that the real one lacks, and can choose the wrong order."], "caution": "Some of these results are doubtful; see the notes after them.", "values": {"formation_energy_eV_per_atom": -0.468, "energy_above_hull_meV_per_atom": 52, "cohesive_energy_eV_per_atom": 4.69, "band_gap_eV": 0.0, "states_at_fermi_level_per_eV_per_atom": 0.77, "unenhanced_sommerfeld_coefficient_mJ_per_K2_per_mol_of_atoms": 1.83, "density_g_per_cm3": 8.01, "volume_Å3_per_atom": 16.17, "magnetic_order": "antiferromagnetic", "kind_of_order_is_decided_in_this_method": false, "net_moment_μB_per_formula_unit": 0.0, "dimensions_of_bonding": 3, "is_polar": false, "nearest_neighbours_Å": {"Ti–Ti": 2.76, "Ti–Pd": 2.77, "In–In": 2.88}, "neighbours": {"Ti1": "8 Pd at 2.80 Å and 4 Ti (2 at 2.82 and 2 at 2.88 Å) [cuboctahedron]", "Ti2": "4 Ti (1 at 2.76, 1 at 2.82 and 2 at 2.88 Å) and 8 Pd at 2.81 Å [cuboctahedron]", "Ti3": "4 Ti (1 at 2.76, 2 at 2.88 and 1 at 3.25 Å), 4 Pd at 2.77 Å and 4 In at 2.92 Å [cuboctahedron]", "Pd1": "8 Ti (4 at 2.80 and 4 at 2.81 Å) and 4 Pd (1 at 2.80, 1 at 2.83 and 2 at 2.88 Å) [cuboctahedron]", "Pd2": "8 Ti (4 at 2.77 and 4 at 2.81 Å), 3 Pd (1 at 2.83 and 2 at 2.88 Å) and 1 In at 2.97 Å [cuboctahedron]", "In": "2 In at 2.88 Å, 8 Ti at 2.92 Å and 2 Pd at 2.97 Å [cuboctahedron]"}, "lowest_mixture_of_other_formulas": [{"formula": "Ti2Pd", "space_group": "I4/mmm", "share_of_atoms": 0.6, "formation_energy_eV_per_atom": -0.453, "structure_is_from": "the Materials Project"}, {"formula": "Pd2TiIn", "space_group": "Fm-3m", "share_of_atoms": 0.4, "formation_energy_eV_per_atom": -0.619, "structure_is_from": "the Materials Project"}], "energy_above_that_mixture_meV_per_atom": 52}, "structure": {"cell": {"a": 2.875, "b": 3.903, "c": 14.407}, "sites": [["Ti", "1a", 0, 0, 0], ["Ti", "2q", 0, 0, 0.1954], ["Ti", "2q", 0, 0, 0.3873], ["Pd", "2t", 0.5, 0.5, 0.0973], ["Pd", "2t", 0.5, 0.5, 0.2935], ["In", "1h", 0.5, 0.5, 0.5]], "relaxed_in": "r²SCAN", "before_relaxation": {"source": "a calculated one from the Alexandria database", "space_group": "Pmmm", "cell": {"a": 2.899, "b": 3.918, "c": 14.363}, "sites": [["Ti", "1a", 0, 0, 0], ["Ti", "2q", 0, 0, 0.1928], ["Ti", "2q", 0, 0, 0.3875], ["Pd", "2t", 0.5, 0.5, 0.0972], ["Pd", "2t", 0.5, 0.5, 0.2934], ["In", "1h", 0.5, 0.5, 0.5]]}}, "notes_on_the_results": {"notes": ["The magnetic order is undecided, since the lowest states are too close to rank with confidence."]}, "run_times": {"relaxation_and_ground_state": ["The learned potential PET-MAD, first guess at the structure, which DFT may not use (10 atoms): 8 s on 4 vCPUs (Intel Xeon).", "r²SCAN single point, 14 runs (10 atoms): from 15 s (60 k-points, spin-polarised) to 64 s (200 k-points, spin-polarised, light settings) on 4 vCPUs (Intel Xeon), summing to 7.8 min.", "r²SCAN single point, 24 runs (spin-polarised): from 11 s (20 atoms, 108 k-points, light settings) to 48 s (20 atoms, 280 k-points) on 16 vCPUs, summing to 9.2 min.", "r²SCAN relaxation, 3 runs (spin-polarised): from 22 s (10 atoms, 252 k-points, 5 steps) to 41 s (20 atoms, 280 k-points, 4 steps) on 16 vCPUs, summing to 95 s.", "r²SCAN single point, 9 runs (20 atoms, spin-polarised, light settings): from 25 s to 2.4 min (both of those: 120 k-points) on 16 vCPUs, summing to 8.4 min.", "r²SCAN relaxation (20 atoms, 120 k-points, spin-polarised, 6 steps): 3.8 min on 16 vCPUs (Intel Xeon).", "r²SCAN single point with band energies (20 atoms, 280 k-points, bands at 152 k-points, spin-polarised): 83 s on 16 vCPUs (AMD EPYC).", "Together these used 7.0 vCPU-hours."]}}